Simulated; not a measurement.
{"formula": "BaLaPd2Sb2", "space_group": "P-3m1", "property": "Bader charges", "method": {"name": "r²SCAN+rVV10, with Bader's analysis of the density", "program": "our DFT code", "known_error": "In our tests on over 100 crystals, our DFT code's and VASP's mean charges of an element differed by 0.01 e in the median, and by about 0.3 e at most, in perchlorates, where our DFT code's match a calculation with all the electrons."}, "notes": ["A Bader charge is not an oxidation state: in a salt it's usually smaller, and in an alloy it also counts how the atoms share the space.", "Our own script averages the atoms' charges, and gives any maximum of the density on a bond between two like atoms of a non-metal or metalloid to those atoms.", "Electrons between the atoms, as in an electride, count as an atom's unless the density has a maximum there.", "The values leave out spin–orbit coupling."], "structure": {"cell": {"a": 4.591, "c": 9.035}, "sites": [["Ba", "1a", 0, 0, 0], ["La", "1b", 0, 0, 0.5], ["Pd", "2d", "1/3", "2/3", 0.2753], ["Sb", "2d", "1/3", "2/3", 0.733]], "relaxed_in": "r²SCAN+rVV10", "starting_structure": "a calculated one from the Open Quantum Materials Database"}, "values": {"mean_charges_e": {"Ba": 1.32, "La": 1.65, "Pd": -0.78, "Sb": -0.7}, "mean_basin_volumes_Å3": {"Ba": 27.9, "La": 22.5, "Pd": 25.2, "Sb": 32.0}}, "ground_state": {"method": "r²SCAN+rVV10", "program": "our DFT code", "energy_above_hull_meV_per_atom": 0, "magnetic_order": "none"}, "run_times": {"this_property": ["Our DFT code, r²SCAN+rVV10 single point with Bader charges (6 atoms, 576 k-points): 22 s on 4 vCPUs (AMD EPYC)."]}}